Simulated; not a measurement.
{"formula": "Cu3Ga3Te4Se2", "space_group": "C2", "property": "doping limits", "method": {"name": "r²SCAN+rVV10 supercells of the charged native defects, at one k-point, corrected for their size, and set against HSE06's band edges", "program": "VASP 6.6.1, with our DFT code for the band edges and the permittivity, and pydefect 0.10.1 for the correction", "known_error": "Where two crystals' limits differed by 0.75 eV or more, the one with the lower value had reached the higher measured carrier density in 26 of 26 p-type pairs, mostly against three oxides, and 36 of 47 n-type ones, and in wide gaps the limits can be too hopeful by 0.7 eV or more."}, "notes": ["A limit is the Fermi level at which the first of these native defects costs nothing, and says nothing of whether a dopant dissolves or is shallow.", "The remaining notes are on the crystal's structure and ground state.", "r²SCAN+rVV10 puts Cu's and Ag's filled d levels too high, so such a compound's gap is typically 0.6 to 1.1 eV too narrow, and can close.", "With spin–orbit coupling a gap in r²SCAN+rVV10 is usually too narrow, so it needn't be nearer the real one than the gap without."], "caution": "Some of these results are doubtful; see the notes after them.", "values": {"host_band_gap_eV": 1.31, "p_type_limit_above_valence_band_eV": -0.3, "n_type_limit_below_conduction_band_eV": 0.67, "growth_for_these_limits": "the best for each doping"}, "structure": {"cell": {"a": 35.382, "b": 5.875, "c": 5.86, "beta": 99.27}, "sites": [["Cu", "4c", 0.0363, 0, 0.2854], ["Cu", "4c", 0.1253, 0.5145, 0.3844], ["Cu", "4c", 0.2057, 0.5201, 0.9399], ["Ga", "4c", 0.0385, 0.498, 0.7887], ["Ga", "4c", 0.1246, 0.9961, 0.865], ["Ga", "4c", 0.2066, 0.9907, 0.4686], ["Te", "4c", 0.0812, 0.2501, 0.5629], ["Te", "4c", 0.0811, 0.7529, 0.0913], ["Te", "4c", 0.1663, 0.2633, 0.1652], ["Te", "4c", 0.2499, 0.2538, 0.7637], ["Se", "2a", 0, 0.2501, 0], ["Se", "2b", 0, 0.7478, 0.5], ["Se", "4c", 0.1649, 0.7494, 0.6637]], "relaxed_in": "r²SCAN+rVV10", "starting_structure": "a calculated one from the Materials Project"}, "ground_state": {"method": "r²SCAN+rVV10", "program": "our DFT code", "energy_above_hull_meV_per_atom": 17, "magnetic_order": "none"}, "notes_on_the_results": {"notes": ["The limits are from vacancies of Cu, Ga, Te and Se; interstitial Cu, Ga, Te and Se; the antisites Se on Cu, Se on Ga, Te on Cu, Te on Ga, Cu on Se, Cu on Te, Ga on Se, Ga on Te, Ga on Cu and Cu on Ga. Of the sites of Te, only three were calculated. Net charges are in brackets, with any spin. With its electrons paired, each is taken at its usual charges, or, if it has none, at growing charges of both signs, up to one that is too great for it, and beyond 4 only as far as its ions' full charges lead. Unpaired electrons are tried where one of those states has a level for them. A listed state needn't be the defect's stable one anywhere in the gap, and at a high charge may include carriers that the host traps beside it. The supercell has 96 atoms, and its images lie 11.7 Å apart. There, at one mean-value k-point, away from Γ, VASP relaxed 181 defect structures with PBEsol, and then, with r²SCAN+rVV10, each defect's best at each charge that it held. A relaxation stops, often at its first step in the second functional, once it is predicted to gain under 4 meV more in the first or 8 meV in the second, and that gain is counted. One that runs out of steps may have up to 50 meV left. The size correction (after Kumagai and Oba) uses a static permittivity of 12.6 to 13.5 by axis.", "Aligned by the mean electrostatic potential, HSE06's valence-band top lies 0.45 eV below r²SCAN+rVV10's, and its conduction-band bottom 0.22 eV above r²SCAN+rVV10's, whose gap is 0.64 eV with the supercell's settings. These values leave out spin–orbit coupling, which narrows the ground state's gap by 0.13 eV. The chemical potentials are bounded by the crystal's competing phases, calculated in our DFT code with r²SCAN+rVV10 at 0 K. Any lower form of its own formula is ignored. These energies put the crystal 17 meV per atom above its competing phases of other formulas, which is within the functional's error, so it is taken as level with them, which narrows the chemical potentials' range or fixes them.", "p-type limit: −0.30 eV, counted from the valence-band top into the gap, and so inside the band. Only with the Fermi level there would Ga on Cu (2+) cost nothing. By HSE06's edges that is too near the edge to tell whether p-type doping is hindered. This is with chemical potentials, counted from the elements at 0 K, of −0.16 eV for Cu, −1.12 eV for Ga, 0.00 eV for Te and −0.48 eV for Se, in equilibrium with elemental Te, solid CuGaSe₂ from the Materials Project, solid CuGaTe₂ from the Materials Project and solid Cu₂GaTe₃ from Alexandria. The limit depends on how stable solid Cu₂GaTe₃ really is, for which only a predicted structure was used.", "In that growth, with the Fermi level at the valence-band top, the formation energies, in the order in which the donors would pin it, are 0.60 eV for Ga on Cu (2+), 2.48 eV for Te on Cu (3+), 0.86 eV for interstitial Cu (+), 1.18 eV for Te on Ga (+), 3.75 eV for interstitial Ga (3+), 2.60 eV for the Te vacancy (2+), 1.34 eV for Ga on Cu (+, spin 1/2), 1.56 eV for Se on Ga (+), 3.36 eV for interstitial Ga (2+, spin 1/2), 1.89 eV for Te on Cu (+), 1.98 eV for Se on Cu (+), 2.25 eV for interstitial Ga (+), 3.24 eV for Cu on Se (+), 3.32 eV for Cu on Te (+), 3.51 eV for Ga on Se (+) and 3.53 eV for Ga on Te (+). Where a defect costs more at a greater charge, by these energies it never takes that charge with the Fermi level in the gap. Ga on Cu (2+) has 2 Se at 2.48 Å and 2 Te at 2.60 Å, where Cu had 2 Se at 2.44 Å and 2 Te at 2.55 Å.", "n-type limit: 0.67 eV, counted from the conduction-band bottom into the gap. With the Fermi level there, the Cu vacancy (−) costs nothing. This is with chemical potentials, counted from the elements at 0 K, of 0.00 eV for Cu, −0.97 eV for Ga, −0.16 eV for Te and −0.64 eV for Se, in equilibrium with elemental Cu, solid CuGaSe₂ from the Materials Project, solid CuGaTe₂ from the Materials Project and solid Cu₂GaTe₃ from Alexandria.", "In that growth, with the Fermi level at the conduction-band bottom, the formation energies, in the order in which the acceptors would pin it, are −0.67 eV for the Cu vacancy (−), −1.16 eV for Cu on Ga (2−), −0.74 eV for the Ga vacancy (3−), −0.16 eV for Cu on Ga (−, spin 1/2), 0.07 eV for the Ga vacancy (2−, spin 1/2), 1.34 eV for the Te vacancy (2−), 1.57 eV for the Se vacancy (2−), 2.41 eV for Cu on Se (3−), 1.91 eV for interstitial Se (2−), 2.94 eV for Ga on Te (3−), 3.07 eV for Cu on Te (3−), 3.08 eV for Ga on Se (3−), 2.34 eV for Ga on Se (2−, spin 1/2), 2.36 eV for Cu on Se (2−, spin 1/2), 2.44 eV for Ga on Te (2−, spin 1/2), 2.57 eV for Cu on Te (2−, spin 1/2), 2.66 eV for interstitial Te (2−), 1.67 eV for the Te vacancy (−, spin 1/2), 1.95 eV for Cu on Te (−), 1.99 eV for Cu on Se (−), 2.02 eV for interstitial Se (−, spin 1/2), 2.07 eV for Ga on Se (−), 2.21 eV for Ga on Te (−), 2.35 eV for the Se vacancy (−, spin 1/2) and 2.75 eV for interstitial Te (−, spin 1/2). Where a defect costs more at a greater charge, by these energies it never takes that charge with the Fermi level in the gap. Around the Cu vacancy (−), its 2 nearest Se (at first 2.44 Å away) move by under 0.05 Å on average, and its 2 nearest Te (at first 2.55 Å away) move about 0.2 Å inwards.", "The Se vacancy (2+), the Se vacancy (+), the Te vacancy (+), Se on Cu (3+), Se on Cu (2+), Se on Ga (3+), Se on Ga (2+), Te on Cu (2+), Te on Ga (3+), Te on Ga (2+), Cu on Se (3+), Cu on Se (2+), Cu on Te (3+), Cu on Te (2+), Ga on Se (3+), Ga on Se (2+), Ga on Te (3+) and Ga on Te (2+) are left out, since each doesn't hold that charge here, and takes electrons from the valence band or from distant atoms. Whether a defect holds a charge was tested only in PBEsol or r²SCAN, so a state that is left out might be held with the Fermi level between r²SCAN's band edge and HSE06's. The p-type limit lies beyond r²SCAN's own band edge, so such a state could pin the Fermi level sooner. A hole or an electron in a wide orbital that is made of a band's own states is taken to move with that band's edge from r²SCAN to HSE06. The formation energies above include that change, which is 0.89 eV for interstitial Ga (3+), 0.45 eV for interstitial Ga (2+, spin 1/2), 0.89 eV for Cu on Se (+), 0.89 eV for Cu on Te (+), 0.89 eV for Ga on Se (+), 0.89 eV for Ga on Te (+), 0.45 eV for the Se vacancy (−, spin 1/2), 0.45 eV for the Ga vacancy (2−, spin 1/2), 0.44 eV for Cu on Te (3−), 0.22 eV for Cu on Te (2−, spin 1/2), 0.45 eV for Cu on Ga (−, spin 1/2), 0.44 eV for Ga on Se (3−), 0.22 eV for Ga on Se (2−, spin 1/2), 0.44 eV for Ga on Te (3−) and 0.22 eV for Ga on Te (2−, spin 1/2).", "The remaining notes are on the crystal's structure and ground state.", "The ground state's band edges weren't searched for again with spin–orbit coupling, so its gap with that may be too wide."]}, "run_times": {"this_property": ["Our DFT code, r²SCAN single point (24 atoms, 20 k-points): 29 s on 4 vCPUs (AMD EPYC 9R45).", "Our DFT code, r²SCAN single point (24 atoms, 80 k-points): 26 s on 16 vCPUs (AMD EPYC).", "Our DFT code, r²SCAN single point with band energies, 3 runs (24 atoms): from 54 s (35 k-points, bands at 4 k-points) to 5.1 min (42 k-points, bands at 62 k-points) on 4 vCPUs (Intel Xeon), summing to 7.1 min.", "Our DFT code, HSE06 single point with band energies (24 atoms, 25 k-points, bands at 1 k-point): 7.7 min on 32 vCPUs (Intel Xeon).", "Our DFT code, r²SCAN DFPT Γ-point phonons, permittivity and Born charges with their ground state (24 atoms, 80 k-points, further k-points of its own for the field's response): 12 min on 16 vCPUs (AMD EPYC).", "pydefect, finite-size charge corrections, 224 runs: 2 to 4 s each on 4 vCPUs (Intel Xeon), summing to 8.8 min.", "Its runs, timed or not, include those on the perfect crystal, and any on an element, but not those behind its hull of competing phases."]}}